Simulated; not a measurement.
{"formula": "Ca2Au4Zn3Al", "space_group": "P-4m2", "property": "optical response and colour of a metal", "method": {"name": "r²SCAN", "program": "dft", "known_error": "In our tests on 21 metals, its reflectance near 633 nm missed the measured one by 4 percentage points in the median, but by 19 to 28 in copper, TiN and AuAl₂, and in an earlier test by 38 in VN."}, "notes": ["The spectrum is that of independent particles, without local fields or spin–orbit coupling. The free electrons' damping isn't calculated, but taken as 0.1 eV. The transitions between bands are smeared by 0.1 eV, and their lifetimes, which would smooth peaks and dips, are left out.", "A reflectance is a flat surface's at normal incidence, and the colour is that of its mirror reflection in daylight. They and ε are means over polarisations. The film is free-standing and has that mean ε, and the sunlight is AM1.5G. The sphere is far smaller than the wavelength, and a value for a range is a mean over photon energy.", "r²SCAN puts the filled d bands of Au too high, so any transitions from them begin too low, in a true metal by some tenths of an eV.", "The lowest plasmon is taken as the first energy at which ε₁ rises through zero with an ε₂ under 2, or under 5 if that zero is sharp. The strongest peak of energy loss can lie far higher. Over 8 eV ε₁ often grazes zero, so the plasmon can be many eV wide, and another zero could have counted. Its energy hasn't been tested against measurement."], "values": {"unscreened_plasma_energy_of_free_electrons_eV": 5.11, "least_unscreened_plasma_energy_over_polarisations_eV": 3.98, "polarisation_of_plasmon_and_onset": "across c", "lowest_plasmon_eV": 8.23, "interband_onset_eV": null, "reflectance_percent": {"450 nm": 65, "550 nm": 75, "633 nm": 76, "650 nm": 76}, "permittivity_at_633_nm": {"ε1": -17, "ε2": 12}, "interband_ε2": {"0.5 eV": 114, "0.75 eV": 71, "1 eV": 54, "1.25 eV": 29, "1.5 eV": 20, "2 eV": 12, "3 eV": 5.6, "5 eV": 5.6}, "plasmonic_quality_−ε1/ε2_at_633_nm": 1.3, "colour_CIELAB": {"L*": 89, "a*": -2, "b*": 6, "C*": 7}, "sunlight_absorbed_by_an_opaque_piece_percent": 23, "daylight_through_a_10_nm_film_percent": 33, "width_of_hyperbolic_range_eV": 0.0, "absorption_of_a_small_sphere_in_water_um2_per_um3": {"400 to 700 nm": 23, "700 to 1350 nm": 2.8}, "mean_interband_ε2_from_800_to_2500_nm": 53}, "structure": {"cell": {"a": 4.347, "c": 10.637}, "sites": [["Ca", "2g", 0, 0.5, 0.2437], ["Au", "1a", 0, 0, 0], ["Au", "1b", 0.5, 0.5, 0], ["Au", "2g", 0, 0.5, 0.6326], ["Zn", "1c", 0.5, 0.5, 0.5], ["Zn", "2g", 0, 0.5, 0.8685], ["Al", "1d", 0, 0, 0.5]], "relaxed_in": "r²SCAN", "starting_structure": "a calculated one from the Alexandria database"}, "ground_state": {"method": "r²SCAN", "program": "dft", "energy_above_hull_meV_per_atom": 31, "magnetic_order": "none"}, "notes_on_the_results": {"notes": ["The free electrons' plasma energy is 5.11 eV (5.6 across c and 4.0 along c). The plasmon is given for light polarised across c, where the crystal conducts best. With the transitions between bands, the lowest plasmon lies at 8.23 eV, where that polarisation's ε₁ rises through zero and ε₂, with the free electrons' part, is 1.8.", "Up to 8 eV, the mean ε₂ of the transitions between bands has a local peak of 5.6 at 5.0 eV. For light polarised across c, the ε₂ of the transitions between bands is already over 1 at 0.3 eV, the lowest energy that is looked at, so no onset is given. A clear window, in which it stays under 1 just above the plasmon, is looked for only where the plasmon lies under 5 eV.", "At 633 nm, by axis, ε is −14 + 13i across c and −22 + 12i along c. Depending on the polarisation, it reflects 72% across c and 83% along c, a contrast of 11 points.", "Between 0.5 and 5 eV, a small sphere of it in water absorbs with its most prominent peak at 3.49 eV, where its cross-section for each volume is 114 μm² per μm³ and ε is −3.0 + 2.2i for the polarisation that absorbs most. The sphere's plasmon needs ε₁ near −3.5 and a small ε₂.", "From 3.92 eV to 5.03 eV, ε₁ is negative for one polarisation and positive for another. But to count as hyperbolic it has to be larger in size than ε₂ in both, and no such range is 0.05 eV wide. Within that stretch it comes nearest at 4.85 eV, where ε is −0.81 + 5.1i across c and 1.0 + 6.3i along c."]}, "run_times": {"this_property": ["r²SCAN single point with independent-particle optics (10 atoms, 294 k-points, 147-point k-mesh for the optics, 141 bands, k·p interpolation between the k-points): 1.7 min on 4 vCPUs (AMD EPYC)."]}}